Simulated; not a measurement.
{"formula": "Ag2Al2SeS3", "space_group": "C2", "property": "point defect", "of": {"defect": "F on Se's site"}, "method": {"name": "HSE06 supercell at one k-point, with the atoms held where r²SCAN left them after a search in PBEsol, and corrected for its size", "program": "VASP 6.6.1, with our DFT code for the band gap and the permittivities, and pydefect 0.10.1 for the correction", "known_error": "Twenty donors' levels were 0.13 eV from measured ones on average, but the eight deeper than 0.1 eV were 0.3 off and the worst 1.2."}, "notes": ["Charges from +1 to −1 were calculated, in a supercell of 48 atoms whose images lie 10.5 Å apart. There, at one mean-value k-point, away from Γ, VASP relaxed ten defect structures with PBEsol, and then, with r²SCAN, the best at each charge that the defect held. A relaxation stops, often at its first step in the second functional, once it is predicted to gain under 4 meV more in the first or 8 meV in the second, and that gain is counted. One that runs out of steps may have up to 50 meV left. The size correction (after Kumagai and Oba) uses a static permittivity of 7.7 to 8.0 by axis.", "Only the nearest neighbours are listed, so longer bonds may be left out.", "The remaining notes are on the crystal's structure and ground state.", "r²SCAN puts Cu's and Ag's filled d levels too high, so such a compound's gap is typically 0.6 to 1.1 eV too narrow, and can close."], "caution": "Some of these results are doubtful; see the notes after them.", "values": {"host_band_gap_eV": 2.91, "stable_charges": [1, -1], "transition_levels": [{"charges": "+1/-1", "above_valence_band_eV": 2.28, "below_conduction_band_eV": 0.64}]}, "structure": {"cell": {"a": 11.923, "b": 5.751, "c": 5.847, "beta": 118.53}, "sites": [["Ag", "4c", 0.1339, 0, 0.871], ["Al", "4c", 0.127, 0.5177, 0.3822], ["Se", "2a", 0, 0.2957, 0], ["S", "2b", 0, 0.7198, 0.5], ["S", "4c", 0.2508, 0.267, 0.7026]], "relaxed_in": "r²SCAN", "starting_structure": "a calculated one from the Open Quantum Materials Database"}, "ground_state": {"method": "r²SCAN", "program": "our DFT code", "energy_above_hull_meV_per_atom": 3, "magnetic_order": "none"}, "notes_on_the_results": {"notes": ["VASP then ran HSE06 on three of the defect's structures and on the perfect cell, with the atoms held. Those are the states that were stable in r²SCAN or might become so, and the hybrid hasn't tested any other charge. The valence-band top is the perfect cell's highest level, moved by r²SCAN's step from its k-point to the true top, and the gap of 2.9 eV is HSE06's by our DFT code.", "As the Fermi level rises through the gap, the defect's charge goes from +1 to −1. (+1/−1) lies 2.28 eV above the valence-band top and 0.64 eV below the conduction-band bottom. It takes more than one electron at once (negative U), and there the charge 0 lies 0.47 eV higher.", "Counting from the valence-band top, the study from r²SCAN's energies, in the same gap, has (+1/−1) at 2.16 eV.", "At a charge of +1, it has 2 Al at 1.86 Å, where Se had 2 Al at 2.38 Å and 2 Ag at 2.68 Å (of which 2 Ag are now 3.94 Å away), and lies 0.9 Å off the site. At a charge of −1, it has 2 Al at 1.76 to 1.94 Å, where Se had 2 Al at 2.38 Å and 2 Ag at 2.68 Å (of which 2 Ag are now 3.07 to 3.14 Å away), and lies 1.6 Å off the site, and 2 Ag atoms have moved 0.9 to 1.0 Å towards the defect's site.", "HSE06 often makes so wide a gap too narrow, by a few tenths of an eV or, in the widest, by over 2 eV, so levels may lie further from one edge or both than is given, and one just inside the true gap may be missed."]}, "run_times": {"this_property": ["Our DFT code, r²SCAN single point (8 atoms, 60 k-points): 9 s on 4 vCPUs (AMD EPYC).", "Our DFT code, HSE06 single point with band energies (8 atoms, 60 k-points, bands at 3 k-points): 57 s on 16 vCPUs (AMD EPYC).", "Our DFT code, r²SCAN single point with band energies (8 atoms, 5×5×5 k-mesh, bands at 4 k-points): 13 s on 4 vCPUs (AMD EPYC).", "Our DFT code, r²SCAN DFPT Γ-point phonons, permittivity and Born charges with their ground state (8 atoms, 96 k-points, further k-points of its own for the field's response): 37 s on 16 vCPUs (AMD EPYC).", "pydefect, finite-size charge corrections, 14 runs: 2 to 3 s each on 4 vCPUs, summing to 30 s.", "Its runs, timed or not, include those on the perfect crystal, and the semilocal search for the defect's structures."]}}